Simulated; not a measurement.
{"formula": "Al2SnO4F2", "space_group": "Pnma", "property": "refractive index and optical absorption", "method": {"name": "r²SCAN by independent particles, moved to HSE06's gap, without excitons, local fields, phonons or spin–orbit coupling", "program": "dft", "known_error": "In our tests on 54 crystals with direct gaps over 1.2 eV, it missed the refractive index measured below the gap by 3% on average, while Abbe numbers were about a quarter too high, and absorption near the edge was often only half the measured."}, "notes": ["The remaining notes are on the crystal's structure and ground state.", "The gap in r²SCAN is typically 20 to 30% too narrow, by our tests."], "values": {"refractive_index_at_long_wavelengths": 1.67, "electronic_permittivity": 2.79, "refractive_index_at_589_nm": 1.69, "refractive_index_at_589_nm_by_polarisation": {"along a": 1.69, "along b": 1.68, "along c": 1.7}, "birefringence_at_long_wavelengths": 0.02, "birefringence_at_589_nm": 0.024, "abbe_number": 50, "onset_of_direct_absorption_at_1_per_μm_eV": 5.04, "onset_above_band_gap_eV": 0.09, "onset_of_direct_absorption_at_10_per_μm_eV": 5.98, "direct_absorption_at_589_nm_per_μm": 0, "efficiency_of_an_ideal_solar_cell_0.5_μm_thick_by_direct_absorption_percent": 0.0}, "structure": {"cell": {"a": 9.38, "b": 8.683, "c": 4.948}, "sites": [["Al", "8d", 0.1293, 0.0812, 0.0737], ["Sn", "4c", 0.4385, 0.25, 0.9156], ["O", "4c", 0.0401, 0.25, 0.2464], ["O", "4c", 0.2309, 0.25, 0.9363], ["O", "8d", 0.0089, 0.5708, 0.2042], ["F", "8d", 0.2464, 0.5492, 0.8643]], "relaxed_in": "r²SCAN", "starting_structure": "a calculated one from the Open Quantum Materials Database"}, "ground_state": {"method": "r²SCAN", "program": "dft", "energy_above_hull_meV_per_atom": 72, "magnetic_order": "none"}, "notes_on_the_results": {"notes": ["Every transition is moved up by 1.19 eV, which makes the least direct gap 4.95 eV, as in HSE06. That is also its band gap.", "The transition across r²SCAN's least direct gap, at Γ, is allowed: its Kane energy 2|p|²/m is 1.18 eV, as a mean over polarisations (0.00 along a, 0.00 along b and 3.5 along c).", "Some polarisation reaches 1 per μm at 4.96 eV, and at 5.63 eV all of them do, a spread of 0.67 eV. By axis, it is first reached at 5.63 eV along a, 5.34 eV along b and 4.96 eV along c.", "Up to 12 eV, the mean ε₂, smoothed by 0.1 eV, has peaks of 2.0 at 7.2 eV and 2.8 at 11.4 eV.", "The onsets share the error of HSE06's gap. In our tests on crystals other than halides to which it gave 4 to 6 eV, HSE06 missed 14 measured band gaps by 0.4 eV on average, nearly always too narrow, and 28 edges of absorption by as much, either way."]}, "run_times": {"this_property": ["HSE06 single point with band energies (36 atoms, 16 k-points, bands at 4 k-points): 44 s on 16 vCPUs (Intel Xeon).", "r²SCAN single point with independent-particle optics (36 atoms, 54 k-points, 210 bands, k·p interpolation between the k-points): 3.0 min on 4 vCPUs (Intel Xeon).", "r²SCAN single point with independent-particle optics (36 atoms, 54 k-points, 1 k-point for the optics, 57 empty bands): 63 s on 4 vCPUs (Intel Xeon).", "Together these used 28 vCPU-minutes."]}}